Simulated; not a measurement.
{"formula": "NaRuO2", "space_group": "C2/m", "property": "a calculation that gave no result", "of": {"calculation": "magnetocrystalline anisotropy", "settings": {"functional": "r2SCAN", "self-consistent": false}}, "method": {"name": "magnetocrystalline anisotropy, for the crystal as relaxed in r²SCAN", "program": "dft"}, "notes": ["The remaining notes are on the crystal's structure and ground state.", "Without a U, r²SCAN can turn an insulating oxide or halide with moments into a metal.", "r²SCAN can give a metal moments that are too large, or that the real one lacks, and can choose the wrong order."], "caution": "The crystal's structure or ground state is in some doubt; see the notes after the results.", "structure": {"cell": {"a": 5.548, "b": 2.983, "c": 5.48, "beta": 108.26}, "sites": [["Na", "2a", 0, 0, 0], ["Ru", "2d", 0, 0.5, 0.5], ["O", "4i", 0.2377, 0, 0.7048]], "relaxed_in": "r²SCAN", "starting_structure": "a measured one from the Crystallography Open Database"}, "ground_state": {"method": "r²SCAN", "program": "dft", "energy_above_hull_meV_per_atom": 62, "magnetic_order": "ferromagnetic", "kind_of_order_is_decided_in_this_method": false}, "notes_on_the_results": {"notes": ["The anisotropy is not settled, since the spins' response to spin–orbit coupling could not be solved.", "The remaining notes are on the crystal's structure and ground state.", "The crystal's relaxation began in space group R-3m with 4 atoms in the primitive cell, and didn't keep that symmetry.", "The magnetic order is undecided, since an order that lay near or below parallel spins in rougher runs has no final run on this structure.", "The ground state leaves out spin–orbit coupling, which is strong on Ru, and can change or remove the moments, and with them the order and any gap."]}, "run_times": {"this_calculation": ["r²SCAN single point with force-theorem magnetic anisotropy, stopped by an error (16 atoms, 300 k-points, spin-polarised): 69 s on 16 vCPUs (AMD EPYC)."]}}